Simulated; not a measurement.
{"formula": "Ni(O2)2F2", "space_group": "Pca2_1", "property": "orbital make-up of the electronic states", "method": {"name": "r²SCAN+rVV10, with Löwdin's projections of the states", "program": "our DFT code", "known_error": "In our tests on 61 crystals, our DFT code and VASP agreed within 0.05 eV on a centre and 1 point on a share nine times in ten, but another choice of orbitals often changes a share by 10 to 60% of itself, and typically moves a centre by 0.1 eV, or by 0.3 for an early metal's d and 0.7 for a metal's p."}, "notes": ["Our DFT code projects the states on free atoms' orbitals, made orthogonal by Löwdin's method, and our own script averages over energy, so counts and shares are approximate.", "A shell's centre is the mean energy of the middle 80% of its filled states, over all its element's atoms, and its marks are the means around their 10% and 90% points. Its count includes its share of the bonds, so a formally empty shell has one too.", "What a shell has below the lowest energy that is counted, as in the 2s bands of N, O and F, is left out, so its count can be short.", "Energies are from the valence-band top, and states are counted down to −12 eV. A shell may have gaps between its marks, so its centre is a mean and needn't be a level. Weight in a distant band can pull a mark far out, and the centre too.", "The shares of the highest filled and the lowest empty state are means over any states that are degenerate with them. Those within 0.3 eV can differ, since a flatter band nearby can outweigh that state.", "The rest of the states lies in shells that aren't named, such as most elements' outer s, or in no orbital, as between the atoms. Most metals' empty p shells aren't projected on, so their neighbours' counts and shares take in part of that weight.", "The remaining notes are on the crystal's structure and ground state.", "Without a U, the gap in r²SCAN+rVV10 of a compound with moments on an open d shell can be several times too narrow.", "r²SCAN+rVV10 can choose the wrong magnetic order, or give one to a crystal that really has none."], "caution": "The crystal's structure or ground state is in some doubt; see the notes after the results.", "values": {"filled_shells": {"Ni 3d": {"electrons_per_atom": 8.1, "centre_eV": -1.35, "lower_mark_eV": -4.5, "upper_mark_eV": -0.1}, "O 2p": {"electrons_per_atom": 3.8, "centre_eV": -5.57, "lower_mark_eV": -8.2, "upper_mark_eV": -1.0}, "F 2p": {"electrons_per_atom": 5.7, "centre_eV": -3.19, "lower_mark_eV": -4.7, "upper_mark_eV": -0.7}}, "shares_within_0.3_eV_of_the_valence_band_top_percent": {"Ni 3d": 67, "F 2p": 22, "O 2p": 10, "the rest": 1}, "shares_within_0.3_eV_of_the_conduction_band_bottom_percent": {"O 2p": 84, "Ni 3d": 8, "F 2p": 6, "the rest": 2}, "shares_of_the_highest_filled_state_percent": {"Ni 3d": 70, "F 2p": 24, "O 2p": 5, "the rest": 1}, "shares_of_the_lowest_empty_state_percent": {"O 2p": 78, "Ni 3d": 11, "F 2p": 9, "the rest": 2}}, "structure": {"cell": {"a": 14.265, "b": 4.8, "c": 5.22}, "sites": [["Ni", "4a", 0.205, 0.3173, 0], ["O", "4a", 0.0512, 0.4846, 0.3078], ["O", "4a", 0.1098, 0.5766, 0.1616], ["O", "4a", 0.095, 1.0738, 0.8875], ["O", "4a", 0.081, 1.0071, 0.6669], ["F", "4a", 0.207, 0.0994, 0.3037], ["F", "4a", 0.1981, 0.5219, 0.6872]], "relaxed_in": "r²SCAN+rVV10", "starting_structure": "a calculated one from the Alexandria database"}, "ground_state": {"method": "r²SCAN+rVV10", "program": "our DFT code", "energy_above_hull_meV_per_atom": 131, "magnetic_order": "antiferromagnetic"}, "notes_on_the_results": {"notes": ["The remaining notes are on the crystal's structure and ground state.", "The crystal's relaxation moved far from the starting structure."]}, "run_times": {"this_property": ["Our DFT code, r²SCAN+rVV10 single point with density of states (56 atoms, 45 k-points, 264-point k-mesh for the density of states, spin-polarised): 16 min on 16 vCPUs (AMD EPYC)."]}}